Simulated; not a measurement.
{"formula": "Pa3Rh3Sb4", "space_group": "I-43d", "property": "self-trapping of a carrier as a small polaron", "of": {"carrier": "hole"}, "method": {"name": "r²SCAN supercell at one k-point, searched from several distortions in PBEsol, with the carrier's self-interaction avoided by taking its energy from an orbital of the distorted, neutral cell and its forces from a run with a twentieth of it", "program": "VASP 6.6.1, with our DFT code for the permittivities", "known_error": "In 34 cases in oxides and halides, of which only three were free holes, it agreed with measurement on whether a carrier traps itself."}, "notes": ["A starting distortion around a single atom was calculated for Pa, Rh and Sb. Much of the valence-band top lies on Rh.", "The values leave out spin–orbit coupling.", "The remaining notes are on the crystal's structure and ground state.", "Few compounds of Pa have been made, so a missing competing phase is likelier than usual."], "caution": "The crystal's structure or ground state is in some doubt; see the notes after the results.", "values": {"trapping_energy_eV": 0.0}, "structure": {"cell": {"a": 9.608}, "sites": [["Pa", "12a", 0.375, 0, 0.25], ["Rh", "12b", 0.875, 0, 0.25], ["Sb", "16c", 0.0854, 0.0854, 0.0854]], "relaxed_in": "r²SCAN", "starting_structure": "a calculated one from the Alexandria database"}, "ground_state": {"method": "r²SCAN", "program": "our DFT code", "energy_above_hull_meV_per_atom": 0, "magnetic_order": "none"}, "notes_on_the_results": {"notes": ["The supercell has 60 atoms, and its images lie 9.6 Å apart. In that cell, at one mean-value k-point, away from Γ, VASP relaxed three starting distortions with PBEsol, in which none bound the hole, and then the likeliest of them with r²SCAN. In r²SCAN, at that k-point, the undistorted cell's highest filled orbital is 60% on Pa, 30% on Rh and 11% on Sb, counting only what lies within spheres about the atoms.", "No self-trapped hole was found. From the likeliest starting structure it spread too far to count as localised in both functionals, even when the forces that it exerts on the atoms were artificially increased. So the trapping energy is given as 0. A large polaron, wider than the cell, isn't ruled out.", "The remaining notes are on the crystal's structure and ground state.", "The ground state's band edges weren't searched for again with spin–orbit coupling, so its gap with that may be too wide.", "In r²SCAN, a gap as narrow as this crystal's is often half the real one, or less."]}, "run_times": {"this_property": ["Our DFT code, r²SCAN single point (20 atoms, 3×3×3 k-mesh): 23 s on 4 vCPUs (Intel Xeon).", "Our DFT code, r²SCAN DFPT Γ-point phonons, permittivity and Born charges with their ground state (20 atoms, 5×5×5 k-mesh, 8×8×8 k-mesh for the field's response in a reduced basis): 22 min on 32 vCPUs (Intel Xeon)."]}}